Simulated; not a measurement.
{"formula": "La2YFeSn", "space_group": "P4/mmm", "property": "magnetic moments under pressure", "method": {"name": "r²SCAN, from cells of slightly less and more volume with the shape and atoms relaxed, at 0 K", "program": "dft", "known_error": "In our tests of r²SCAN on three strongly magnetic metals, the net moment's fall with pressure was within 12% of the measured one in two of them, but three times too small in YFe₂, and in 29 crystals whose d ln m/d ln V was 1 or more, another meta-GGA found no magnetic order in half, and typically differed by a factor of two in the rest."}, "notes": ["The values leave out spin–orbit coupling.", "The remaining notes are on the crystal's structure and ground state.", "r²SCAN puts the magnetic metals Cr, Fe and Co too low in energy beside many of their compounds, so one that has been made can seem unstable, most of all where that element is among its competing phases."], "caution": "The crystal's structure or ground state is in some doubt; see the notes after the results.", "structure": {"cell": {"a": 5.037, "c": 5.433}, "sites": [["La", "2e", 0, 0.5, 0.5], ["Y", "1a", 0, 0, 0], ["Fe", "1b", 0, 0, 0.5], ["Sn", "1c", 0.5, 0.5, 0]], "relaxed_in": "r²SCAN", "starting_structure": "a calculated one from the Alexandria database"}, "values": {"log_moment_slope_with_log_volume": null, "hydrostatic_bulk_modulus_GPa": 56.7}, "ground_state": {"method": "r²SCAN", "program": "dft", "energy_above_hull_meV_per_atom": 185, "magnetic_order": "antiferromagnetic", "kind_of_order_is_decided_in_this_method": false}, "notes_on_the_results": {"notes": ["With 2% less and more volume (steps of 0.02 in ln V), and the shape and atoms relaxed, in the same magnetic order, the pressure changes by +1.19 and −1.08 GPa, which is a bulk modulus of 56.7 GPa. Each 1% of volume changes a by 0.33% and c by 0.33%.", "The moments are lost when squeezed, so no slope is given. From the squeezed cell to the stretched one, the integral of the spin density's size is 0.000, 0.081 and 0.128 μB per atom.", "The remaining notes are on the crystal's structure and ground state.", "The magnetic order is undecided, since the lowest states are too close to rank with confidence. DFT often gives a metal weak moments that the real one lacks, so this one's may not be real."]}, "run_times": {"this_property": ["r²SCAN relaxation in a fixed cell, 6 runs (10 atoms, 7×7×7 k-mesh, spin-polarised, 1 step): 18 to 86 s each on 16 vCPUs, summing to 4.5 min."]}}